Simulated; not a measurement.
{"formula": "Sr2SnGeSe4", "space_group": "P2/m", "property": "Mössbauer parameters", "of": {"nucleus": "119Sn"}, "method": {"name": "r²SCAN+rVV10", "program": "dft", "known_error": "In our tests its isomer shifts missed 27 measured ones by 0.12 mm/s on average, and its splittings were typically a quarter off, and too large for tin(II)."}, "notes": ["The parameters are for atoms at rest. Velocities are for the γ ray of 23.87 keV. The splitting has the sign of eQVzz, for the excited level's tabulated quadrupole moment Q of −132 mb (Stone, IAEA, INDC(NDS)-0833, 2021).", "The isomer shift is against CaSnO₃ or SnO₂, from the density at the nucleus by a straight line that is fitted to the measured shifts of 27 sites. How well it ranks similar crystals hasn't been tested.", "Spin–orbit coupling is left out, which can move the gradients at and beside Sn. In our tests it moved some heavy elements' by next to nothing, and Bi's in Bi₂Se₃ by over half.", "The remaining notes are on the crystal's structure and ground state.", "The gap in r²SCAN+rVV10 is typically 20 to 30% too narrow, by our tests."], "values": {"sites": {"Sn": {"isomer_shift_mm_per_s": 4.03, "quadrupole_splitting_mm_per_s": -0.05, "Vzz_1e21_V_per_m2": 0.61, "asymmetry": 0.09, "Vzz_axis": "at 54° to its shortest bond (to Se)"}}}, "structure": {"cell": {"a": 7.417, "b": 4.279, "c": 7.427, "beta": 109.4}, "sites": [["Sr", "1a", 0, 0, 0], ["Sr", "1e", 0.5, 0.5, 0], ["Sn", "1f", 0, 0.5, 0.5], ["Ge", "1g", 0.5, 0, 0.5], ["Se", "2m", 0.2542, 0, 0.7387], ["Se", "2n", 0.2633, 0.5, 0.267]], "relaxed_in": "r²SCAN+rVV10", "starting_structure": "a calculated one from the Alexandria database"}, "ground_state": {"method": "r²SCAN+rVV10", "program": "dft", "energy_above_hull_meV_per_atom": 126, "magnetic_order": "none"}, "notes_on_the_results": {"notes": ["By Löwdin's projections, Sn's valence shell holds 1.91 s and 1.61 p electrons, of which the p orbital along the axis of Vzz holds 0.54 electrons, and the two across it 0.54 each on average. These counts move charge from anions to cations, so they compare only between sites with like neighbours, and to about 0.03 electron. In our tests an imbalance of under 0.2 electron followed the gradient poorly. In a few test crystals an s electron was worth about +3.6 mm/s of shift, and a p electron −0.4."]}, "run_times": {"this_property": ["r²SCAN+rVV10 single point with electric field gradients (8 atoms, 168 k-points): 25 s on 4 vCPUs (AMD EPYC).", "r²SCAN+rVV10 single point (8 atoms, 168 k-points): 26 s on 4 vCPUs (AMD EPYC).", "Together these used 3.4 vCPU-minutes."]}}